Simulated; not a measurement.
{"formula": "NaAgPbBr4", "space_group": "Imma", "property": "electric field gradients and quadrupole couplings", "method": {"name": "r²SCAN+rVV10", "program": "dft", "known_error": "In our tests on 74 crystals, 83 quadrupole couplings of various elements lay typically 10% from the measured ones, and within 25% four times in five, though small ones can be far off."}, "notes": ["The gradients are for atoms at rest. Vzz is the tensor's principal value of largest size. A coupling is the size of eQVzz/h, for the isotope's tabulated quadrupole moment Q (Stone, IAEA, INDC(NDS)-0833, 2021). A site's number counts its element's sites in the structure's order.", "Spin–orbit coupling is left out, which can move the gradients at and beside Pb. In our tests it moved some heavy elements' by next to nothing, and Bi's in Bi₂Se₃ by over half.", "We haven't compared a gradient at Pb with measurement, so the known error doesn't cover it.", "The remaining notes are on the crystal's structure and ground state.", "r²SCAN+rVV10 puts Cu's and Ag's filled d levels too high, so such a compound's gap is typically 1 to 2 eV too narrow, and can close.", "With spin–orbit coupling a gap in r²SCAN+rVV10 is usually too narrow, so it needn't be nearer the real one than the gap without."], "caution": "Some of these results are doubtful; see the notes after them.", "values": {"sites": {"Na": {"Vzz_1e21_V_per_m2": 0.28, "asymmetry": 0.23, "isotope": "23Na", "quadrupole_coupling_size_MHz": 0.692, "highest_NQR_line_MHz": 0.349}, "Ag": {"Vzz_1e21_V_per_m2": -5.19, "asymmetry": 0.3}, "Pb": {"Vzz_1e21_V_per_m2": -6.89, "asymmetry": 0.66}, "Br1": {"Vzz_1e21_V_per_m2": 13.6, "asymmetry": 0.82, "Vzz_axis": "at 16° to its shortest bond (to Ag)", "isotope": "79Br", "quadrupole_coupling_size_MHz": 101, "highest_NQR_line_MHz": 56.0}, "Br2": {"Vzz_1e21_V_per_m2": -10.4, "asymmetry": 0.97, "isotope": "79Br", "quadrupole_coupling_size_MHz": 77.7, "highest_NQR_line_MHz": 44.5}}}, "structure": {"cell": {"a": 8.383, "b": 8.813, "c": 11.844}, "sites": [["Na", "4c", 0.25, 0.25, 0.25], ["Ag", "4e", 0, 0.25, 0.6526], ["Pb", "4a", 0, 0, 0], ["Br", "8h", 0, 0.0207, 0.2532], ["Br", "8i", 0.2496, 0.25, -0.0004]], "relaxed_in": "r²SCAN+rVV10", "starting_structure": "a calculated one from the Alexandria database"}, "ground_state": {"method": "r²SCAN+rVV10", "program": "dft", "energy_above_hull_meV_per_atom": 42, "magnetic_order": "none"}, "notes_on_the_results": {"notes": ["By Löwdin's projections, Br1's p orbital along the axis of Vzz holds 1.80 electrons, and the two across it 1.89 each on average; Br2's p orbital along the axis of Vzz holds 1.90 electrons, and the two across it 1.79 each on average. These counts move charge from anions to cations, so they compare only between sites with like neighbours, and to about 0.03 electron. In our tests an imbalance of under 0.2 electron followed the gradient poorly.", "Where the asymmetry is near 1, Vzz's sign and axis say little."]}, "run_times": {"this_property": ["r²SCAN+rVV10 single point with electric field gradients (14 atoms, 108 k-points): 16 s on 16 vCPUs (Intel Xeon).", "r²SCAN+rVV10 single point (14 atoms, 108 k-points): 14 s on 16 vCPUs (Intel Xeon).", "Together these used 8.0 vCPU-minutes."]}}